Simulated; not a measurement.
{"formula": "Cs4IrO4", "space_group": "I4/m", "property": "effective masses", "method": {"name": "r²SCAN+rVV10 without spin–orbit coupling or phonons, as the bare bands' conductivity masses, averaged over each edge's carriers at 300 K", "program": "The DFT code and BoltzTraP2 26.3.1"}, "notes": ["A carrier's mass is the harmonic mean over directions.", "The distance to the next band is the least at one k-point, among the states within 0.1 eV of the edge.", "The masses are averaged over magnetic domains.", "Spin–orbit coupling on its heavy atoms can change the masses markedly.", "The moments are held in their order, which a real crystal may have lost at 300 K. Another order, even of nearly the same energy, can halve or double a heavy mass.", "Values are capped at 50 mₑ. A heavier mass is only rough, and the interpolation's noise can make it far too light.", "The remaining notes are on the crystal's structure and ground state.", "Without a U, the gap in r²SCAN+rVV10 of a compound with moments on an open d shell can be several times too narrow.", "With spin–orbit coupling a gap in r²SCAN+rVV10 is usually too narrow, so it needn't be nearer the real one than the gap without.", "The magnetic orders were compared without spin–orbit coupling, which is strong on Ir, and can change which is lowest.", "r²SCAN+rVV10 can choose the wrong magnetic order, or give one to a crystal that really has none."], "caution": "Some of these results are doubtful; see the notes after them.", "values": {"electron_mass_mₑ": 14, "electron_masses_by_direction_mₑ": {"in the ab plane": 16, "along c": 12}, "electron_density_of_states_mass_mₑ": 11, "effective_density_of_conduction_states_at_300_K_per_cm3": 9.1e+20, "distance_to_the_next_conduction_band_of_its_spin_eV": 0.0, "hole_mass_mₑ": 21, "hole_masses_by_direction_mₑ": {"in the ab plane": 15, "along c": "over 50"}, "hole_density_of_states_mass_mₑ": 11, "effective_density_of_valence_states_at_300_K_per_cm3": 9.6e+20, "distance_to_the_next_valence_band_of_its_spin_eV": 0.59}, "structure": {"cell": {"a": 8.577, "c": 5.827}, "sites": [["Cs", "8h", 0.2038, 0.402, 0], ["Ir", "2a", 0, 0, 0], ["O", "8h", 0.069, 0.7871, 0]], "relaxed_in": "r²SCAN+rVV10", "starting_structure": "a calculated one from the Alexandria database"}, "ground_state": {"method": "r²SCAN+rVV10", "program": "dft", "energy_above_hull_meV_per_atom": 9, "magnetic_order": "antiferromagnetic"}, "notes_on_the_results": {"notes": ["Holes: 15.3 mₑ in the ab plane and 100 along c, with a harmonic mean of 21.4. Their density-of-states mass, with all bands and valleys, is 11.4 mₑ. At the edge's own wavevector, the next band of its spin lies 0.69 eV lower. Among the states within 0.1 eV of the edge, that vertical distance falls to about 0.59 eV.", "The gap of these bands, 0.97 eV, is well under HSE06's, 2.27, so their edges may be other states than the real ones, or have other shapes.", "The magnetic cell is twice as large as the crystal's primitive cell. That folds the bands, so the next band can be the same one, brought from another wavevector.", "The remaining notes are on the crystal's structure and ground state.", "The crystal lies 9 meV per atom above another structure of this formula, one from the Materials Project in space group C2/m."], "on_the_method": {"known_error": "We have no test on magnets or on bands as narrow as its electrons' and holes', whose masses depend strongly on the functional, and whose real carriers often hop as small polarons."}}, "run_times": {"this_property": ["r²SCAN+rVV10 single point with band energies, 4 runs (18 atoms, 128 k-points, spin-polarised): from 18 s (bands at 74 k-points) to 1.8 min (bands at 320 k-points) on 16 vCPUs, summing to 3.3 min.", "BoltzTraP2, band interpolation and Boltzmann transport (18 atoms, 6 bands, 314 irreducible k-points): 4 s on 4 vCPUs (Intel Xeon).", "Together these used 53 vCPU-minutes."]}}